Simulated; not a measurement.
{"formula": "CuGaSeS", "space_group": "I2_12_12_1", "property": "point defect", "of": {"defect": "Mg on Cu's site"}, "method": {"name": "r²SCAN supercell at one k-point, searched from several starting structures in PBEsol, corrected for its size, and set against HSE06's band edges", "program": "VASP 6.6.1, with our DFT code for the band edges and the permittivity, and pydefect 0.10.1 for the correction", "known_error": "Twenty donors' levels were 0.15 eV from measured ones on average, but the seven deeper than 0.1 eV were 0.4 off and the worst 1.4; formation energies were 0.5 eV off for Schottky and Frenkel pairs, nearly all in halides, and a like calculation of neutral oxygen vacancies was 0.8 eV off."}, "notes": ["Charges from +1 to −1 were calculated, in a supercell of 48 atoms whose images lie 10.2 Å apart. There, at one mean-value k-point, away from Γ, VASP relaxed eleven defect structures with PBEsol, and then, with r²SCAN, the best at each charge that the defect held. A relaxation stops, often at its first step in the second functional, once it is predicted to gain under 4 meV more in the first or 8 meV in the second, and that gain is counted. One that runs out of steps may have up to 50 meV left. The size correction (after Kumagai and Oba) uses a static permittivity of 10.4 to 11.2 by axis.", "Only the nearest neighbours are listed, so longer bonds may be left out.", "The remaining notes are on the crystal's structure and ground state.", "r²SCAN puts Cu's and Ag's filled d levels too high, so such a compound's gap is typically 0.6 to 1.1 eV too narrow, and can close."], "structure": {"cell": {"a": 5.437, "b": 5.477, "c": 10.821}, "sites": [["Cu", "4c", 0, 0.25, 0.1101], ["Ga", "4c", 0, 0.25, 0.6216], ["Se", "4a", 0.7593, 0, 0.25], ["S", "4b", 0.25, 0.9949, 0]], "relaxed_in": "r²SCAN", "starting_structure": "a calculated one from the Materials Project"}, "values": {"host_band_gap_eV": 1.74, "stable_charges": [1, 0], "transition_levels": [{"charges": "+1/0", "above_valence_band_eV": 1.72, "below_conduction_band_eV": 0.02, "kind": "shallow donor"}], "formation_energy_with_fermi_level_at_valence_band_top_eV": {"+1": -0.29, "0": 1.43, "-1": 3.69}, "formation_energy_with_fermi_level_in_mid_gap_eV": 0.58, "growth_for_these_energies": {"favours_the_defect": "most", "chemical_potentials_from_elements_at_0_K_eV": {"Mg": -2.17, "Cu": 0.0}, "in_equilibrium_with": ["the phases into which the crystal would decompose, in its place", "solid CuGaS₂ from the Materials Project", "solid CuGaSe₂ from the Materials Project", "solid GaSe from the Materials Project", "solid MgS from the Materials Project"]}}, "ground_state": {"method": "r²SCAN", "program": "our DFT code", "energy_above_hull_meV_per_atom": 8, "magnetic_order": "none"}, "notes_on_the_results": {"notes": ["Aligned by the mean electrostatic potential, HSE06's valence-band top lies 0.64 eV below r²SCAN's, and its conduction-band bottom 0.19 eV above r²SCAN's, whose gap is 0.91 eV with the supercell's settings. Unless it is said below, a deep level stays put while those edges move, so its depth changes by that edge's shift.", "The level (+1/0) is shallow: no deeper state of its electron was found by a search that began in PBEsol, and a hydrogen-like model with a calculated band mass of 0.15 free-electron masses binds it by roughly 0.017 eV. No negative state was found to be stable in the gap (though the crossing (+1/−1) lies only 0.25 eV inside the conduction band).", "At a charge of +1, it has 2 S at 2.42 Å and 2 Se at 2.51 Å, where Cu had 2 S at 2.28 Å and 2 Se at 2.42 Å.", "At a charge of −1 it or the atoms near it can rearrange, but the best such structure that was found misses being stable by 0.51 eV where it comes nearest: it has 2 S at 2.46 Å, 2 Se at 2.54 to 2.60 Å and 1 Ga at 2.70 Å, where Cu had 2 S at 2.28 Å and 2 Se at 2.42 Å, and lies 0.3 Å off the site, and one Ga atom has moved 1.2 Å towards the defect's site.", "These energies put the crystal 8 meV per atom above its competing phases of other formulas, which is within the functional's error, so it is taken as level with them, which narrows the chemical potentials' range or fixes them.", "At a charge of −1 the extra electrons spread widely from each of the search's usual starting structures that settled in PBEsol, whose conduction band lies too low. So four distorted starting structures were relaxed again at a k-point where that band lies 0.37 eV higher. The lowest structure that kept those electrons localised was relaxed in r²SCAN at the usual k-point, and kept them there too.", "With the Fermi level less than 0.29 eV above the valence-band top its energy is below zero, so it would form until it had pushed the Fermi level back."]}, "run_times": {"this_property": ["Our DFT code, r²SCAN single point (8 atoms, 72 k-points): 7 s on 4 vCPUs (Intel Xeon 6975P-C).", "Our DFT code, HSE06 single point with band energies (8 atoms, 5×5×5 k-mesh, bands at 1 k-point): 80 s on 16 vCPUs (AMD EPYC).", "Our DFT code, r²SCAN single point with band energies (8 atoms, 128 k-points, bands at 4 k-points): 19 s on 4 vCPUs (AMD EPYC).", "Our DFT code, r²SCAN DFPT Γ-point phonons, permittivity and Born charges with their ground state (8 atoms, 128 k-points, 10×10×10 k-mesh for the density and further k-points of its own for the field's response): 81 s on 16 vCPUs (AMD EPYC).", "pydefect, finite-size charge corrections, 15 runs: 2 to 3 s each on 4 vCPUs, summing to 33 s.", "Its runs, timed or not, include those on the perfect crystal, and any on an element, but not those behind its hull of competing phases."]}}